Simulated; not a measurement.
{"property": "core-level binding energies and their shifts (XPS)", "surface": "bare W(110)", "species": "AsH3 (arsine), adsorbed whole. Its As is bonded to 1 W of the surface.", "structure_from": "r²SCAN+rVV10 in our DFT code relaxed it, after a search with a learned potential. It's the lowest structure found in which the adsorbate stays whole, but the search also met a lower product of a reaction. In that functional it lies at -1.26 eV from the clean slab and the free adsorbate.", "series": ["Core levels after adsorption of the hydrides of Ge, As, Se and Br on bare W(110), changing the element", "Core levels after adsorption of the hydrides of group 15 on bare W(110), changing the element", "Core levels after adsorption of the compounds MH3 on bare W(110), changing the central atom M", "Core levels after adsorption of AsH3 on the close-packed faces of bare metals, changing the metal", "Core levels after adsorption of AsH3 on the metals, nitrides and oxides that meet in selective deposition, changing the surface"], "slab": "The slab was cut from the bulk crystal, with 4 atomic layers. The lowest 2 are held at the bulk's places. Here its cell has 64 W, As and 3 H in all, on 1.13 nm², which makes 0.88 of the added species per nm².", "definition": "A binding energy is the energy that takes one electron out of that atom's core shell, with the other electrons relaxed and the nuclei held, as in the main line of an X-ray photoelectron spectrum (XPS). It counts from the Fermi level. For a shift from a gas, the clean face's work function is added. A shift is this line less the other, so that a positive one is a higher binding energy. Its initial-state part is the change in the depth of the shell's Kohn–Sham level without a hole, and its final-state part is the rest, which is negative where the hole is better screened. Satellites, multiplets and vibrations are left out.", "method": "Plane-wave PAW DFT in VASP 6.6.1, in r²SCAN, RPBE and PBEsol, all on that one structure, with a cutoff of 450 eV, real-space projectors, Gaussian smearing of 0.15 eV, a Γ-centred 3×3 mesh, and the Coulomb kernel cut off across the vacuum. The PAW files are W_sv_GW, As_GW and H. Each energy is the difference of two self-consistent total energies, with and without the hole (ΔSCF). The hole is spherical and has no spin, and the rest of the core is frozen. The runs have no spin. The electron goes to the Fermi level. Our own classical correction, for a charge and its mirror image with the calculated dipole, takes out the repulsion of the hole's periodic images. Charges are Bader's, from critic2, and count the hole's own. They're only a rough guide to a shift, since a hole makes its atom's basin swell, and the border between two atoms of one element moves easily. So a species' gain of Bader electrons overstates what the hole draws from the slab, most of all where its atom is bonded to the surface. A bond here is a distance within about 0.4 Å of the sum of two covalent radii.", "scale": "The calculation gives only differences, so each functional is made to match one measured line of each element, which no shift depends on: As 3d5/2 at 41.7 eV from the Fermi level in arsenic (as given by the X-Ray Data Booklet); W 4f7/2 at 31.4 eV from the Fermi level in tungsten (as given by the X-Ray Data Booklet).", "known_errors": "Our lab check was on faces of metals, clean and with atoms or small molecules. r²SCAN missed 19 measured shifts of the substrate's own top atoms by 0.07 eV on average, or 20% of their mean size (RPBE by 0.06 eV and PBEsol by 0.06 eV), and by 0.1 at most, and had the right sign in 15 of the 15 of 0.2 eV or more. It missed 34 binding energies by 0.20 eV on average, or 0.05% (RPBE by 0.26 eV and PBEsol by 0.27 eV), and by 0.7 at most. In a change of those from one species or surface to another it missed by 0.29 eV, or 23% of the changes' mean size. That met our own marks. It had no case like this one, with such a species on this sort of substrate, so these values' errors may be larger. The scale of As is set in a metallic crystal, and carries over to other materials less well. On such scales r²SCAN's binding energies of gases were off from measurements by -0.1 to +0.1 eV for Sn, -1.2 to -0.3 eV for Ti, -1.1 to -0.3 eV for Cr, +0.3 to +0.4 eV for Fe and +0.2 to +0.9 eV for Co (at most 0.3%), and no other element was tested. A distance between such a line and another element's has that error too, and shifts between like compounds should be surer. On the molecules by which we chose the PAW files, r²SCAN's shifts differed on average from those of all-electron PySCF, whose whole core relaxes, by 0.07 eV for As (3%; 3 molecules; 0.03 eV in the final-state part alone) and 0.07 eV for W (1%; 4 molecules; 0.03 eV in the final-state part alone). In tests on Al, Cu or Ru, a line moved by 0.02 eV on average and 0.07 at most with the holes twice as far apart, at the same coverage (6 holes, in PBEsol); by 0.01 eV on average and 0.02 at most with a finer k-mesh (6 holes, in PBEsol); by 0.04 eV on average and 0.14 at most with a cutoff of 600 eV and exact projectors (6 holes, in r²SCAN). At the top of a tall species the holes' distance moved one by 0.11 eV. No thicker slab of a metal was tested. No shift of a surface species from a free molecule was checked against measurements, and such a one also has the error of the face's vacuum level. The lines are for this coverage, and include the field of the species in the other cells. In three PBEsol tests outside metals, a quarter of the coverage moved a line by 0.14 to 0.37 eV, or 14 to 27% of the species' change to the vacuum level. A line also depends on its structure: bonds 0.02 Å shorter moved one molecule's Hf 4f by 0.22 eV.", "substrate": {"about": "Its own lines are of a hole in a supercell of 64 atoms of the bulk crystal, at the slab's calculated lattice. The scales' crystals have lattices of their own, so even a pure metal's line can differ a little from the one that sets its scale.", "binding_energy_eV": {"W 4f7/2": {"r²SCAN": 31.39, "RPBE": 31.39, "PBEsol": 31.39}}, "clean_face's_work_function_eV": {"r²SCAN": 4.92, "RPBE": 4.68, "PBEsol": 4.92}, "work_function_with_the_species_in_r²SCAN_eV": 4.37}, "lines": [{"line": "As 3d5/2", "atom": "As1", "which_is": "As in AsH3, bonded to 3 H, and to W of the surface", "atoms_like_it_with_itself": 1, "bond_lengths_ang": {"H": [1.51, 1.51, 1.51], "surface W": [2.59]}, "height_over_the_clean_face's_outermost_heavy_atom_ang": 2.7, "binding_energy_eV": {"r²SCAN": 42.43, "RPBE": 42.42, "PBEsol": 42.36}, "shifts": [{"from": "free AsH3's As bonded to 3 H", "eV": {"r²SCAN": -1.6, "RPBE": -1.81, "PBEsol": -1.62}, "initial-state_part_in_r²SCAN_eV": 1.68, "final-state_part_in_r²SCAN_eV": -3.28}], "in_r²SCAN": {"bader_charge_without_and_with_the_hole_e": [0.66, 0.35], "species'_gain_of_bader_electrons_with_the_hole": 0.73, "correction_for_the_hole's_images_already_included_eV": -0.01}}, {"line": "W 4f7/2", "atom": "W2", "which_is": "surface W bonded to 10 W, and to As of the species", "atoms_like_it_with_itself": 1, "bond_lengths_ang": {"W": "2.75 to 3.17", "species As": [2.59]}, "height_over_the_clean_face's_outermost_heavy_atom_ang": 0.1, "binding_energy_eV": {"r²SCAN": 31.05, "RPBE": 31.07, "PBEsol": 31.08}, "shifts": [{"from": "the substrate's own line", "eV": {"r²SCAN": -0.34, "RPBE": -0.32, "PBEsol": -0.31}, "initial-state_part_in_r²SCAN_eV": -0.21, "final-state_part_in_r²SCAN_eV": -0.13}], "in_r²SCAN": {"bader_charge_without_and_with_the_hole_e": [0.06, -0.56], "correction_for_the_hole's_images_already_included_eV": 0.0}}], "agreement_of_the_functionals": {"shifts_whose_sign_they_agree_on": 2, "shifts_whose_sign_they_disagree_on": 0, "their_mean_span": "0.12 eV, or 13% of the shifts' mean size"}, "clean_face's_top_atoms'_binding_energies_in_r²SCAN_eV": ["W bonded to 10 W, 0.0 Å deep: 31.16", "W bonded to 14 W, 2.2 Å deep: 31.40"], "structure": {"about": "In Å, with z along the outward normal. The atoms with lines are numbered, and the rest of the species and the slab's nearest atoms follow.", "cell_ang": [[10.951, 0.0, 0.0], [-3.65, 10.325, 0.0], [0.0, 0.0, 21.0]], "atoms": ["As1 0.00 0.00 0.00", "W2 -0.13 0.11 -2.58", "H -1.06 0.67 0.85", "H -0.03 -1.33 0.71", "H 1.20 0.57 0.72", "W -1.05 -1.19 -4.83", "W 0.79 1.40 -4.83", "W -1.04 2.70 -2.66", "W -2.88 0.10 -2.66", "W 0.79 -2.49 -2.66", "W 2.63 0.10 -2.67", "W -1.95 1.39 -4.81", "W 1.69 -1.18 -4.81", "W 1.70 2.69 -2.67", "W -1.96 -2.48 -2.67"]}, "run_times": ["the ground state of a slab in VASP, in PBEsol and then RPBE and then r²SCAN (68 atoms): 3,317 s on 16 vCPUs (AMD EPYC).", "a core hole of a slab in VASP, in PBEsol and then RPBE and then r²SCAN, 2 runs (68 atoms): 4,203 to 7,257 s each on 16 vCPUs (Intel Xeon)."]}